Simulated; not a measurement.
{"property": "binding of a point defect to a dislocation", "host": "InP", "host_structure": "zinc-blende", "dislocation": "30° Shockley partial", "burgers_vector": "1/6⟨112⟩, 2.41 Å long", "line": "⟨110⟩", "glide_plane": "{111}", "core": "In core", "form": "glide set, with its core atoms paired along the line", "defect": "Ga in place of In", "series": ["Substitutes for In, and its vacancy, at the 30° Shockley partial (In core) in InP, by defect", "Ga in place of In at the dislocations of InP, by dislocation"], "definition": "The defect's energy in the perfect crystal less that at its best place found at the core, each over the same cell without it, so that a positive value means attraction. The defect is defined by the atoms added and removed, and may take any shape. The main value has the Fermi level 65% of the way up each method's own gap, which is about as near to the middle as the clean cores stay neutral in HSE06, and on each side the charge that HSE06 makes stable there, among those found. The cores' own bands keep their filling.", "cell": "A periodic cell of 576 atoms, 16.7 Å long along the line, has two straight dislocations of opposite sign, joined by a ribbon of intrinsic stacking fault. Each lies 20 Å from the nearest other, and the cell was strained to cancel its mean stress, except along the line. The two cores are chemically unlike, and can carry opposite charges, which shifts each one's electrostatic potential. One dislocation takes the defect.", "method": "Plane-wave PAW DFT in our DFT code, at 0 K, with no vibrations or spin–orbit coupling. Every run has a cutoff of 330 eV (the middle of its fade, and below the program's default for many elements) and Gaussian smearing of 0.01 eV. r²SCAN relaxed the structures, at its own lattice. The values in HSE06 and a dielectric-dependent r²SCAN hybrid (10.3% exact exchange, which is 1/ε∞ in r²SCAN) are single points on those. Each supercell's energy follows our DFT code's search for lower electronic states, magnetic ones included. The reference is a perfect supercell of 576 atoms with the same length along the line. Forces are under 0.02 eV/Å, at the k-point (¼, ¼, ¼). Charged cells have Kumagai and Oba's correction, with r²SCAN's static permittivity (a mean of 12.7), and the two cells are aligned by the potential at the atoms farthest from the cores. A charge counts only where our own test finds its carriers bound to the defect, and not spread through the cell or along a core. A carrier that only a hybrid's own relaxation would trap is missed.", "search": "At the core the learned potential PET-MAD made 62 relaxations, from unlike sites and from random leaps. At each charge of the main search another learned potential relaxed 42 starts. DFT relaxed 22 structures: the lowest of those and some sites picked for their strain or bonding, and at other charges its own lowest and some with a bond opened. The perfect crystal was searched likewise, with 3 in DFT.", "known_errors": "This kind of calculation missed its small check against measurements. In Si, r²SCAN binds neutral O 44% and neutral B 90% more strongly than measured, and neutral Au 53% more weakly, though measurements average over sites. A weaker check of sites, mostly against images of nitride alloys, passed with 9 of 10: in eight cases in GaN, AlN and diamond (four from one experiment) r²SCAN puts the solute on the observed side of the core, as its size alone would, and in GaN it picks the dislocation that gathers more Al, but not the one that gathers more Mg. Binding energies in other hosts, and the charge levels, are unchecked. In 15 repeats, a cell with 1.8 times the atoms changed r²SCAN's binding by 0.025 eV (3%) on average, and by up to 0.08 eV (20%) for a charged dopant in GaAs. In 5, a longer line changed it by 0.016 eV (1%) on average. In 29 random cases, two searches from different seeds, one twice as wide and neither with exchanges of atoms, gave main values within 0.05 eV in 25. For a vacancy and an interstitial in SiC they differed by 0.6 and 0.7 eV (19 and 66%). In 6 cases the energy at some charge differed by over 0.1 eV, so the other charges and the levels are less sure. On 67 bindings in 14 semiconductors, r²SCAN in VASP differed by 0.024 eV (2%) on average, and at most by 0.18 eV (43%), for Cu in InP. That leaves out five in which VASP ended in another spin state, and those in which it gave no value. In 58 tests of r²SCAN, PBEsol and RPBE on small cells, these settings gave forces within 0.5% of those at 600 eV with the default cores.", "charge": {"at_the_core": 0, "in_the_perfect_crystal": 0}, "binding_energy_eV": {"r²SCAN": 0.14, "HSE06": 0.14, "dielectric-dependent r²SCAN hybrid": 0.15}, "agreement": "All find attraction. They span 0.01 eV, or 7% of their mean size.", "by_charge": {"+3": {"r²SCAN at the core": "4 P at 2.36–2.41 Å, 1.0 μB, but not stable while the clean core is neutral, so the core itself may hold these carriers", "r²SCAN in the perfect crystal": "not calculated"}, "+2": {"r²SCAN at the core": "4 P at 2.35–2.43 Å, 0.0 μB, but not stable while the clean core is neutral, so the core itself may hold these carriers", "r²SCAN in the perfect crystal": "leaves holes in a band"}, "+1": {"r²SCAN at the core": "4 P at 2.36–2.40 Å, 1.0 μB, but not stable while the clean core is neutral, so the core itself may hold these carriers", "r²SCAN in the perfect crystal": "not calculated"}, "0": {"r²SCAN at the core": "4 P at 2.37–2.41 Å, 0.0 μB", "r²SCAN in the perfect crystal": "4 P at 2.40–2.41 Å, 0.0 μB", "binding_eV": {"r²SCAN": 0.14, "HSE06": 0.14}}, "−2": {"r²SCAN at the core": "leaves electrons in a band", "r²SCAN in the perfect crystal": "leaves electrons in a band"}}, "charge_levels": {"about": "Transitions between the charges that count, in eV above the perfect crystal's valence edge, so with no shallow, hydrogen-like ones. HSE06 has only the charges that r²SCAN makes stable in or near its gap, at the core or in the crystal. The core's are given only within the window in which the clean core stays neutral, as judged by the clean array's bands and by opening a bond to trap two carriers.", "r²SCAN": {"crystal's_gap": 1.03, "in_the_perfect_crystal": "none found", "window": [0.56, 1.01], "at_the_core": "none found", "binding_eV_with_the_Fermi_level_at_the_window's_ends": [0.16, 0.14]}, "HSE06": {"crystal's_gap": 1.36, "in_the_perfect_crystal": "none found", "window": [0.83, 1.33], "at_the_core": "none found", "binding_eV_with_the_Fermi_level_at_the_window's_ends": [0.16, 0.14]}}, "by_place": {"about": "r²SCAN's binding at each unlike place that it relaxed, with the charge 0 there and in the perfect crystal.", "columns": ["x from the core's middle (Å)", "y", "the clean site's volume (% over the crystal's)", "nearest atoms", "binding (eV)"], "rows": [[-1.1, 4.1, -4.1, "4 P at 2.37–2.41 Å", 0.14], [-1.1, 4.0, -1.8, "4 P at 2.35–2.40 Å", 0.13], [0.1, 0.8, 5.0, "3 P + 1 In at 2.37–2.68 Å", 0.11], [0.1, 0.8, 4.2, "3 P + 1 In at 2.37–2.68 Å", 0.09], [-10.2, -9.7, 0.1, "4 P at 2.40–2.41 Å", -0.01, "between the dislocations"], [-1.1, 4.1, -1.8, "4 P at 2.37–2.41 Å", -1.05], [-1.1, 4.1, -1.8, "4 P at 2.35–2.42 Å", -1.06]]}, "structures_in_r²SCAN": {"about": "Of the main states. Atoms are given in Å from the guest, with z along the line, and at the core y normal to {111}. The crystal's nearest neighbours are 2.56 Å apart. A Löwdin charge depends on its basis, and suits only a comparison of the two places.", "clean_core": {"period_ang": 8.35, "in_8.35_ang_of_line": {"rings_of_3_4_5_or_7_atoms": {"5": 3}, "atoms_without_their_four_usual_neighbours": {"In bonded to 1 In and 3 P": 2}}, "shortest_and_longest_bonds_ang": {"In–P": [2.51, 2.65], "In–In": [2.8, 2.8]}, "least_and_greatest_bond_angle_deg": [89, 128]}, "at_the_core": {"ang_from_the_core's_middle": 4.3, "side": "the extra half-plane's (compressed)", "clean_site's_Voronoi_volume_percent_over_the_crystal's": -4.1, "clean_site's_neighbours": {"P": 4}, "electron's_potential_energy_at_the_clean_site_over_the_far_atoms'_eV": 0.3, "nearest_atoms": "4 P at 2.37–2.41 Å", "ang_off_its_site": 0.01, "host_atoms_that_moved_over_0.3_bonds": 0, "Lowdin_charge_e": 0.14, "moment_added_to_the_cell_muB": 0.0, "atoms": ["Ga 0.00 0.00 0.00", "P 1.12 -0.81 1.92", "P -0.04 2.37 -0.02", "P 1.07 -0.79 -1.99", "P -2.20 -0.95 0.14", "In 1.21 -3.30 1.31", "In 1.12 -3.30 -1.47", "In 3.54 -0.09 1.85", "In -3.51 -0.16 -1.91", "In 2.37 3.24 -0.14", "In -1.22 3.27 2.07", "In -1.22 3.26 -2.09", "In -0.01 -0.08 4.10", "In -3.52 -0.15 2.19", "In -0.01 -0.08 -4.16", "In 3.51 -0.10 -2.26", "In -2.22 -3.55 0.29"]}, "in_the_perfect_crystal": {"nearest_atoms": "4 P at 2.40–2.41 Å", "ang_off_its_site": 0.0, "host_atoms_that_moved_over_0.3_bonds": 0, "Lowdin_charge_e": 0.15, "moment_added_to_the_cell_muB": 0.0, "relaxation_volume_from_the_cell's_pressure_ang3": -12.1, "atoms": ["Ga 0.00 0.00 0.00", "P 0.00 2.40 0.00", "P -2.27 -0.80 0.00", "P 1.13 -0.80 1.97", "P 1.13 -0.80 -1.97", "In 3.57 0.00 2.06", "In -1.19 3.37 2.07", "In 1.19 -3.37 2.06", "In -1.19 3.37 -2.07", "In -3.57 0.00 2.07", "In 3.57 0.00 -2.06", "In 2.38 3.37 0.00", "In 1.19 -3.37 -2.06", "In -3.57 0.00 -2.07", "In -2.38 -3.37 0.00", "In 0.00 0.00 4.14", "In 0.00 0.00 -4.14"]}}, "run_times": ["r²SCAN relaxation of the host alone in the dipole's cell, with a search for lower electronic states, in our DFT code (576 atoms): 53 s on one H100.", "a search of a defect's sites and shapes, with the learned potential PET-MAD, 2 runs (576 atoms): 143 to 185 s each on 16 vCPUs (AMD EPYC, Intel Xeon).", "r²SCAN relaxation of the defect in the dipole's cell, with a search for lower electronic states, in our DFT code, 22 runs (576 atoms): 51 to 187 s each on one H100.", "relaxations with a learned potential, and not DFT, 8 runs (576 atoms): 3 to 10 s each on one shared H100.", "r²SCAN relaxation of the host after the guest has left, in the dipole's cell, with a search for lower electronic states, in our DFT code, 2 runs (576 atoms): 71 to 77 s each on one H100.", "HSE06 single point of the defect in the dipole's cell, with a search for lower electronic states, in our DFT code, 3 runs (576 atoms): 123 to 126 s each on one H100.", "HSE06 single point of the host alone in the dipole's cell, with a search for lower electronic states, in our DFT code (576 atoms): 116 s on one H100.", "r²SCAN relaxation of carriers that the clean core traps, in the dipole's cell, with a search for lower electronic states, in our DFT code, 2 runs (576 atoms): 49 to 128 s each on one H200.", "HSE06 single point of carriers that the clean core traps, in the dipole's cell, with a search for lower electronic states, in our DFT code (576 atoms): 108 s on one H200.", "dielectric-dependent r²SCAN hybrid single point of the defect in the dipole's cell, with a search for lower electronic states, in our DFT code (576 atoms): 160 s on one H100.", "dielectric-dependent r²SCAN hybrid single point of the host alone in the dipole's cell, with a search for lower electronic states, in our DFT code (576 atoms): 146 s on one H200.", "r²SCAN relaxation of the host alone in the perfect supercell, with a search for lower electronic states, in our DFT code (576 atoms): 46 s on one H100.", "r²SCAN relaxation of the defect in the perfect supercell, with a search for lower electronic states, in our DFT code, 3 runs (576 atoms): 48 to 62 s each on one H100.", "HSE06 single point of the defect in the perfect supercell, with a search for lower electronic states, in our DFT code (576 atoms): 122 s on one H100.", "HSE06 single point of the host alone in the perfect supercell, with a search for lower electronic states, in our DFT code (576 atoms): 111 s on one H200.", "dielectric-dependent r²SCAN hybrid single point of the defect in the perfect supercell, with a search for lower electronic states, in our DFT code (576 atoms): 165 s on one H100.", "dielectric-dependent r²SCAN hybrid single point of the host alone in the perfect supercell, with a search for lower electronic states, in our DFT code (576 atoms): 148 s on one H200."]}